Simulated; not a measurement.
{"formula": "Na4Sc3RuO8", "space_group": "R-3m", "property": "a calculation that gave no result", "of": {"calculation": "a calculation of field gradients", "settings": {"element": "Na", "spin_orbit": false}}, "method": {"name": "a calculation of field gradients, for the crystal as relaxed in r²SCAN", "program": "dft"}, "notes": ["The remaining notes are on the crystal's structure and ground state.", "r²SCAN can choose the wrong magnetic order, or give one to a crystal that really has none."], "caution": "The crystal's structure or ground state is in some doubt; see the notes after the results.", "structure": {"cell": {"a": 6.239, "c": 16.195}, "sites": [["Na", "3a", 0, 0, 0], ["Na", "9e", 0.5, 0, 0], ["Sc", "9d", 0.5, 0, 0.5], ["Ru", "3b", 0, 0, 0.5], ["O", "6c", 0, 0, 0.2345], ["O", "18h", 0.1664, 0.8336, 0.5698]], "relaxed_in": "r²SCAN", "starting_structure": "a calculated one from the Alexandria database"}, "ground_state": {"method": "r²SCAN", "program": "dft", "energy_above_hull_meV_per_atom": 27, "magnetic_order": "antiferromagnetic"}, "notes_on_the_results": {"notes": ["The electrons settled in another state when they were calculated again.", "The remaining notes are on the crystal's structure and ground state.", "Without a U, the gap in r²SCAN of a compound with moments on an open d shell can be several times too narrow.", "The ground state leaves out spin–orbit coupling, which is strong on Ru, and can change or remove the moments, and with them the order and any gap."]}, "run_times": {"this_calculation": ["r²SCAN single point with electric field gradients (32 atoms, 108 k-points, spin-polarised): 62 s on 16 vCPUs (Intel Xeon)."]}}